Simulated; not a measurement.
{"series": "On α-AlF₃(01-12) at its sixfold site, a compound of Al hands one CH₃ to one Al atom, and leaves with one of the surface's halogen atoms", "what_changes": "the ligands that stay", "about": "These values are gathered from the members' own records, and the series may have further members that aren't given here. A pair of members is compared in the methods that have both. The methods disagree on it if two put it in opposite orders, each by more than any stated margin, and it's otherwise too close to tell if one is within that margin. Signs are counted likewise. A percentage is null where the mean size is within the margin. Agreement between methods doesn't show that they're right.", "quantities": [{"quantity": "the barrier from the lowest earlier minimum on the surface to the saddle, in eV"}, {"quantity": "the largest rise on the whole way from the reactants to the products, any desorption included, in eV", "methods_and_checks": ["A model of a step in thermal atomic layer etching. Materials and reagents are varied systematically, so this pair needn't be a known or workable etch. A star marks what is bound to the surface. Each gas is the one written molecule, though some would condense or form dimers, as those of Al and Ga do strongly. Plane-wave PAW DFT on slabs in the DFT code, with no zero-point terms. A learned potential proposed the structures, r²SCAN+rVV10 converged them, and any other method is a single point on those. This sort missed our check against the temperatures at which chlorosilanes begin to exchange Cl for F on fluoride powders, which tests only an order. Over 14 cases, the path's highest point over the free reagent in r²SCAN+rVV10 put 16 of 22 like pairs (73%) in the measured order, where the mark was 75% and chance gives 50%. No other reagent or sort of surface was tested. Si(CH₃)₄, which doesn't react, lay above SiCl₄ on 5 of the 5 fluorides that have both values, where the mark was 5 of 6. No single step's measured barrier was found. RPBE has no dispersion term, so can put a state that dispersion binds, as it does a large adsorbed molecule, far too high. The methods' agreement is therefore also counted without it. A search with twice the effort and another seed led DFT to a highest saddle or a product over 0.1 eV lower in 8 of 28 repeated cases (by up to 1.19 eV), and to another sort of outcome in 3. On bare oxides alone, it found a lower one in 4 of 7. "], "members": [{"member": "Al(CH₃)₃", "note": "F* + Al(CH₃)₃ → CH₃* + AlF(CH₃)₂. Al goes to a terminal F of the same Al atom. The Al–F bond is already made at the path's start, and its forming may have a barrier. The barrier counts from a state in which one of the gas's ligands is also bonded to another metal atom than the reacting one, and so includes its release from there. In r²SCAN+rVV10 this path's own products lie 0.2 eV above the saddle. In r²SCAN+rVV10 it is the leaving molecule's desorption (with any later settling of the surface), after the exchange, from the most strongly bound state that a separate search found, into which no path was calculated. Along the path alone it's 2.04 eV. Its own record lists a doubt.", "r²SCAN+rVV10": 2.88, "HSE06-D3(BJ)": 2.71, "rev-vdW-DF2": 2.47, "RPBE": 1.53, "ωB97M-V": 2.78}, {"member": "AlCl(CH₃)₂", "note": "F* + AlCl(CH₃)₂ → CH₃* + AlFCl(CH₃). Al goes to a terminal F of the same Al atom. The Al–F bond is already made at the path's start, and its forming may have a barrier. In r²SCAN+rVV10 this path's own products lie 0.9 eV above the saddle. In r²SCAN+rVV10 another proposed path, which wasn't followed, has a saddle 1.2 eV lower. Its own record lists a doubt.", "r²SCAN+rVV10": 2.88, "HSE06-D3(BJ)": 2.73, "rev-vdW-DF2": 2.46, "RPBE": 1.53, "ωB97M-V": 2.79}], "agreement": {"margin": 0.03, "all methods but RPBE": {"on_each_member's_sign": {"agree": 2, "disagree": 0}, "on_each_pair's_order": {"agree": 0, "disagree": 0, "too_close_to_tell": 1}}, "all methods": {"on_each_member's_sign": {"agree": 2, "disagree": 0}, "on_each_pair's_order": {"agree": 0, "disagree": 0, "too_close_to_tell": 1}}, "HSE06-D3(BJ) against r²SCAN+rVV10": {"on_each_member's_sign": {"agree": 2, "disagree": 0}, "on_each_pair's_order": {"agree": 0, "disagree": 0, "too_close_to_tell": 1}, "mean_difference": -0.16, "mean_absolute_difference_as_percent_of_the_mean_size": 5.6, "mean_absolute_difference_in_changes_between_members_as_percent_of_their_mean_size": null}, "rev-vdW-DF2 against r²SCAN+rVV10": {"on_each_member's_sign": {"agree": 2, "disagree": 0}, "on_each_pair's_order": {"agree": 0, "disagree": 0, "too_close_to_tell": 1}, "mean_difference": -0.415, "mean_absolute_difference_as_percent_of_the_mean_size": 14.4, "mean_absolute_difference_in_changes_between_members_as_percent_of_their_mean_size": null}, "ωB97M-V against r²SCAN+rVV10": {"on_each_member's_sign": {"agree": 2, "disagree": 0}, "on_each_pair's_order": {"agree": 0, "disagree": 0, "too_close_to_tell": 1}, "mean_difference": -0.095, "mean_absolute_difference_as_percent_of_the_mean_size": 3.3, "mean_absolute_difference_in_changes_between_members_as_percent_of_their_mean_size": null}, "RPBE against r²SCAN+rVV10": {"on_each_member's_sign": {"agree": 2, "disagree": 0}, "on_each_pair's_order": {"agree": 0, "disagree": 0, "too_close_to_tell": 1}, "mean_difference": -1.35, "mean_absolute_difference_as_percent_of_the_mean_size": 46.9, "mean_absolute_difference_in_changes_between_members_as_percent_of_their_mean_size": null}}}, {"quantity": "the saddle's energy from the gas, in eV"}, {"quantity": "the adsorption energy, in eV", "methods_and_checks": ["A model of a step in thermal atomic layer etching. Materials and reagents are varied systematically, so this pair needn't be a known or workable etch. A star marks what is bound to the surface. Each gas is the one written molecule, though some would condense or form dimers, as those of Al and Ga do strongly. Plane-wave PAW DFT on slabs in the DFT code, with no zero-point terms. A learned potential proposed the structures, r²SCAN+rVV10 converged them, and any other method is a single point on those. This sort missed our check against the temperatures at which chlorosilanes begin to exchange Cl for F on fluoride powders, which tests only an order. Over 14 cases, the path's highest point over the free reagent in r²SCAN+rVV10 put 16 of 22 like pairs (73%) in the measured order, where the mark was 75% and chance gives 50%. No other reagent or sort of surface was tested. Si(CH₃)₄, which doesn't react, lay above SiCl₄ on 5 of the 5 fluorides that have both values, where the mark was 5 of 6. No single step's measured barrier was found. RPBE has no dispersion term, so can put a state that dispersion binds, as it does a large adsorbed molecule, far too high. The methods' agreement is therefore also counted without it. A search with twice the effort and another seed led DFT to a highest saddle or a product over 0.1 eV lower in 8 of 28 repeated cases (by up to 1.19 eV), and to another sort of outcome in 3. On bare oxides alone, it found a lower one in 4 of 7. "], "members": [{"member": "Al(CH₃)₃", "note": "F* + Al(CH₃)₃ → CH₃* + AlF(CH₃)₂. The gas is bound as an adduct, by its Al to the surface's F. Its own record lists a doubt.", "r²SCAN+rVV10": -1.93, "HSE06-D3(BJ)": -1.82, "rev-vdW-DF2": -1.62, "RPBE": -0.61, "ωB97M-V": -1.86}, {"member": "AlCl(CH₃)₂", "note": "F* + AlCl(CH₃)₂ → CH₃* + AlFCl(CH₃). The gas is bound as an adduct, by its Al to the surface's F. Its own record lists a doubt.", "r²SCAN+rVV10": -2.23, "HSE06-D3(BJ)": -2.14, "rev-vdW-DF2": -1.92, "RPBE": -1.01, "ωB97M-V": -2.17}], "agreement": {"margin": 0.03, "all methods but RPBE": {"on_each_member's_sign": {"agree": 2, "disagree": 0}, "on_each_pair's_order": {"agree": 1, "disagree": 0}}, "all methods": {"on_each_member's_sign": {"agree": 2, "disagree": 0}, "on_each_pair's_order": {"agree": 1, "disagree": 0}}, "HSE06-D3(BJ) against r²SCAN+rVV10": {"on_each_member's_sign": {"agree": 2, "disagree": 0}, "on_each_pair's_order": {"agree": 1, "disagree": 0}, "mean_difference": 0.1, "mean_absolute_difference_as_percent_of_the_mean_size": 4.8, "mean_absolute_difference_in_changes_between_members_as_percent_of_their_mean_size": 6.7}, "rev-vdW-DF2 against r²SCAN+rVV10": {"on_each_member's_sign": {"agree": 2, "disagree": 0}, "on_each_pair's_order": {"agree": 1, "disagree": 0}, "mean_difference": 0.31, "mean_absolute_difference_as_percent_of_the_mean_size": 14.9, "mean_absolute_difference_in_changes_between_members_as_percent_of_their_mean_size": 0.0}, "ωB97M-V against r²SCAN+rVV10": {"on_each_member's_sign": {"agree": 2, "disagree": 0}, "on_each_pair's_order": {"agree": 1, "disagree": 0}, "mean_difference": 0.065, "mean_absolute_difference_as_percent_of_the_mean_size": 3.1, "mean_absolute_difference_in_changes_between_members_as_percent_of_their_mean_size": 3.3}, "RPBE against r²SCAN+rVV10": {"on_each_member's_sign": {"agree": 2, "disagree": 0}, "on_each_pair's_order": {"agree": 1, "disagree": 0}, "mean_difference": 1.27, "mean_absolute_difference_as_percent_of_the_mean_size": 61.1, "mean_absolute_difference_in_changes_between_members_as_percent_of_their_mean_size": 33.3}}}, {"quantity": "the reaction energy, in eV", "methods_and_checks": ["A model of a step in thermal atomic layer etching. Materials and reagents are varied systematically, so this pair needn't be a known or workable etch. A star marks what is bound to the surface. Each gas is the one written molecule, though some would condense or form dimers, as those of Al and Ga do strongly. Plane-wave PAW DFT on slabs in the DFT code, with no zero-point terms. A learned potential proposed the structures, r²SCAN+rVV10 converged them, and any other method is a single point on those. This sort missed our check against the temperatures at which chlorosilanes begin to exchange Cl for F on fluoride powders, which tests only an order. Over 14 cases, the path's highest point over the free reagent in r²SCAN+rVV10 put 16 of 22 like pairs (73%) in the measured order, where the mark was 75% and chance gives 50%. No other reagent or sort of surface was tested. Si(CH₃)₄, which doesn't react, lay above SiCl₄ on 5 of the 5 fluorides that have both values, where the mark was 5 of 6. No single step's measured barrier was found. RPBE has no dispersion term, so can put a state that dispersion binds, as it does a large adsorbed molecule, far too high. The methods' agreement is therefore also counted without it. A search with twice the effort and another seed led DFT to a highest saddle or a product over 0.1 eV lower in 8 of 28 repeated cases (by up to 1.19 eV), and to another sort of outcome in 3. On bare oxides alone, it found a lower one in 4 of 7. "], "members": [{"member": "Al(CH₃)₃", "note": "F* + Al(CH₃)₃ → CH₃* + AlF(CH₃)₂. Its own record lists a doubt.", "r²SCAN+rVV10": -0.01, "HSE06-D3(BJ)": -0.04, "rev-vdW-DF2": -0.09, "RPBE": 0.0, "ωB97M-V": -0.06}, {"member": "AlCl(CH₃)₂", "note": "F* + AlCl(CH₃)₂ → CH₃* + AlFCl(CH₃). Its own record lists a doubt.", "r²SCAN+rVV10": 0.16, "HSE06-D3(BJ)": 0.13, "rev-vdW-DF2": 0.08, "RPBE": 0.16, "ωB97M-V": 0.11}], "agreement": {"margin": 0.03, "all methods but RPBE": {"on_each_member's_sign": {"agree": 1, "disagree": 0, "too_close_to_tell": 1}, "on_each_pair's_order": {"agree": 1, "disagree": 0}}, "all methods": {"on_each_member's_sign": {"agree": 1, "disagree": 0, "too_close_to_tell": 1}, "on_each_pair's_order": {"agree": 1, "disagree": 0}}, "HSE06-D3(BJ) against r²SCAN+rVV10": {"on_each_member's_sign": {"agree": 1, "disagree": 0, "too_close_to_tell": 1}, "on_each_pair's_order": {"agree": 1, "disagree": 0}, "mean_difference": -0.03, "mean_absolute_difference_as_percent_of_the_mean_size": 35.3, "mean_absolute_difference_in_changes_between_members_as_percent_of_their_mean_size": 0.0}, "rev-vdW-DF2 against r²SCAN+rVV10": {"on_each_member's_sign": {"agree": 1, "disagree": 0, "too_close_to_tell": 1}, "on_each_pair's_order": {"agree": 1, "disagree": 0}, "mean_difference": -0.08, "mean_absolute_difference_as_percent_of_the_mean_size": 94.1, "mean_absolute_difference_in_changes_between_members_as_percent_of_their_mean_size": 0.0}, "ωB97M-V against r²SCAN+rVV10": {"on_each_member's_sign": {"agree": 1, "disagree": 0, "too_close_to_tell": 1}, "on_each_pair's_order": {"agree": 1, "disagree": 0}, "mean_difference": -0.05, "mean_absolute_difference_as_percent_of_the_mean_size": 58.8, "mean_absolute_difference_in_changes_between_members_as_percent_of_their_mean_size": 0.0}, "RPBE against r²SCAN+rVV10": {"on_each_member's_sign": {"agree": 1, "disagree": 0, "too_close_to_tell": 1}, "on_each_pair's_order": {"agree": 1, "disagree": 0}, "mean_difference": 0.005, "mean_absolute_difference_as_percent_of_the_mean_size": 5.9, "mean_absolute_difference_in_changes_between_members_as_percent_of_their_mean_size": 5.9}}}]}